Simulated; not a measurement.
{"material": "amorphous SiO₂/largely crystalline HfO₂ with an oxide layer of 50% Ba and 50% Ta", "family": "dipole layers between amorphous silica and largely crystalline hafnia", "design": {"dopant": "Ta", "codopant": "Ba", "share": 50}, "added_cations_1e14_per_cm2": {"Ba": 3.63, "Ta": 3.63}, "method": "Learned potentials made this structure. NEP89 quenched the two films, and PET-MAD relaxed them, and then, with every mass set to 25 u, melted the middle of the stack at 5000 K, held it at 3200 K for 4.5 ps, cooled it to 1400 K in 9 ps and then to 100 K, and relaxed it. r²SCAN at 500 eV (PAW, Γ point, dipole correction) then relaxed it for up to 12 steps, towards 0.12 eV/Å. Atoms tagged 0 stayed where the potentials put them, and those tagged 2 moved as one body. The undoped stacks' and crystalline oxides' values were calculated beforehand in the DFT code, with the same PAW files. A threshold shift is the vacuum step of a blank, which is the same stack with a layer of HfO₂, less this stack's.", "check_against_measurements": "This method missed its check: for six elements, differences between mean shifts were 0.32 V off, where 0.25 was allowed and predicting no change gives 0.44. That supports a large change's direction, and not its size. The other quantities are unchecked. No measured shift was compared for Ba.", "limits": "There is no silicon channel, gate metal or fixed charge, and the layer was put at the interface by hand. The potentials have no explicit long-range electrostatics. PET-MAD's energies favour large dipoles more than r²SCAN's do, so it probably exaggerates differences between layers. The slab's free faces can set its gap. The melt's height is fixed by an assumed volume for each oxide, which the added thickness mostly repeats.", "note": "This is one small glass. Its step scatters from glass to glass by 0.6 to 1.2 V, depending on the layer, so only the mean of many is a prediction. A state's shares are as the DFT code divides it among the atoms, and another division would give other shares.", "zero_of_the_shifts": "The blank only adds HfO₂ to HfO₂, which should shift nothing, yet its vacuum step lies 0.26 ± 0.05 V from that of the stack with no layer, for an unknown cause. So the zero of these shifts is unsure by about that much, and those from the blank were mostly more negative than the measured ones.", "threshold_shift_of_all_cells_V": {"mean": -0.731, "standard_error": 0.082, "cells": 128, "mean_from_the_stack_with_no_layer": -0.466}, "r2SCAN": {"vacuum_step_hafnia_less_silica_eV": -0.537, "slab_gap_eV": 4.345, "highest_filled_state_shares": {"O": 0.95, "Si": 0.0, "Hf": 0.05, "Ta": 0.0, "Ba": 0.0}, "lowest_empty_state_shares": {"O": 0.4, "Si": 0.0, "Hf": 0.18, "Ta": 0.41, "Ba": 0.01}, "threshold_shift_V": -1.14, "largest_force_left_eV_per_angstrom": 0.072, "dopants": {"Ba": {"effective_coordination_number": 5.42, "oxygen_bond_angstrom": 2.681, "share_of_its_oxygens_on_Si": 0.35, "share_of_its_oxygens_on_Hf": 0.65}, "Ta": {"effective_coordination_number": 5.52, "oxygen_bond_angstrom": 1.967, "share_of_its_oxygens_on_Si": 0.05, "share_of_its_oxygens_on_Hf": 0.82}}, "Si_O_Si_bridges": 45, "oxygens_on_one_Si": 6, "O_O_bonds": 0}, "structure_from_the_learned_potentials": {"cell_angstrom": [10.5, 10.5, 30.0], "elements": "O O O O Si O O Si Si Si O O Si O O O O Si Si O O O O O Si Si O Si O O O O O Si Si Si O Si Si Si Si O O O O O O Si O O O O O O O O O O Si Si Si O O Si O O Si O O O Si O O O Hf O O Hf O O O Hf O O Hf O Hf Hf O O O O Hf Hf Hf O O O Hf Hf O O O O O O O Hf Hf Hf Hf O O Hf Hf O O O O Hf O O Hf Hf O Hf O Hf O O O Hf O O O O O O Hf O O O O O O O O O Ta Ta O O O O Ba O Ba O Ba Ta O O Ta O O Ba", "tags": "0100101111100111011011101001101010000000011100100110101000010000011011102121121212222122211211122112222222111111122211111211211212121212222212111111111111111111111111", "positions_angstrom": [[6.782, 2.084, 7.6], [9.736, 8.929, 10.669], [2.41, 1.189, 8.397], [6.141, 0.869, 5.36], [9.8, 5.063, 13.956], [6.708, 7.78, 6.628], [4.731, 7.496, 12.398], [10.281, 0.632, 11.617], [10.052, 5.0, 9.839], [7.926, 5.752, 11.524], [2.382, 2.863, 12.08], [4.824, 8.987, 5.481], [7.979, 6.825, 7.046], [4.99, 2.276, 12.068], [4.74, 6.06, 10.103], [0.602, 4.506, 13.09], [10.348, 5.186, 8.282], [2.383, 0.325, 9.796], [9.061, 7.713, 9.943], [9.706, 1.882, 8.002], [1.217, 0.552, 10.869], [8.542, 4.675, 10.44], [10.24, 6.542, 10.33], [5.014, 4.557, 7.797], [5.132, 0.821, 11.26], [10.426, 5.354, 6.666], [1.465, 5.712, 6.215], [0.829, 3.329, 12.011], [2.236, 9.268, 9.368], [2.702, 5.34, 8.492], [0.572, 3.953, 10.523], [10.083, 3.88, 6.11], [10.351, 2.104, 12.38], [9.359, 0.531, 8.837], [7.016, 2.098, 5.987], [4.957, 0.007, 6.088], [5.346, 5.989, 5.538], [6.513, 0.741, 8.457], [1.21, 9.049, 8.12], [5.143, 7.518, 6.148], [9.977, 2.309, 6.456], [7.757, 7.186, 10.811], [10.134, 10.139, 12.939], [9.078, 3.898, 14.746], [9.336, 6.486, 6.171], [7.905, 10.429, 8.475], [3.73, 0.559, 10.575], [2.366, 6.455, 7.365], [0.948, 1.643, 6.121], [5.44, 10.122, 12.321], [6.168, 1.004, 10.034], [7.331, 5.355, 7.236], [8.86, 5.832, 12.845], [8.602, 1.874, 5.647], [3.955, 3.58, 10.04], [1.222, 7.476, 7.911], [6.362, 3.542, 5.587], [3.753, 7.246, 7.011], [2.174, 0.802, 6.801], [4.992, 6.049, 11.724], [5.979, 4.816, 6.517], [10.334, 9.829, 8.396], [5.356, 10.391, 7.686], [4.13, 4.898, 9.113], [1.809, 9.721, 6.773], [0.018, 6.2, 14.835], [3.833, 3.39, 11.653], [3.577, 0.885, 5.981], [9.257, 0.966, 10.4], [4.013, 4.871, 12.329], [4.486, 8.991, 13.127], [8.545, 7.534, 8.366], [7.624, 5.659, 22.813], [7.586, 4.755, 19.031], [2.372, 6.778, 23.11], [2.266, 7.099, 20.82], [4.171, 4.791, 18.947], [9.374, 1.527, 23.111], [0.932, 0.758, 15.444], [7.622, 8.185, 22.621], [1.159, 8.648, 15.078], [4.122, 4.195, 24.21], [4.114, 2.938, 22.627], [5.872, 8.151, 24.573], [2.372, 1.53, 23.111], [5.808, 0.6, 17.316], [5.874, 6.777, 23.105], [4.122, 9.444, 24.208], [2.375, 5.344, 24.64], [9.41, 8.758, 16.144], [4.758, 8.97, 14.732], [0.619, 8.185, 22.624], [7.625, 8.443, 20.501], [2.166, 0.519, 18.887], [2.485, 5.911, 19.111], [5.876, 5.343, 24.634], [0.62, 2.936, 22.629], [3.849, 1.166, 15.284], [2.785, 9.942, 15.318], [5.873, 1.527, 23.11], [9.373, 2.9, 24.582], [2.37, 8.152, 24.579], [5.872, 0.091, 24.636], [2.374, 0.093, 24.638], [4.122, 0.412, 22.818], [7.622, 2.935, 22.626], [5.844, 4.362, 20.843], [5.858, 5.868, 19.435], [7.609, 3.282, 20.536], [0.681, 3.258, 20.492], [4.102, 3.252, 20.468], [2.696, 9.894, 17.259], [0.187, 7.366, 18.803], [0.622, 9.44, 24.209], [7.623, 9.44, 24.207], [9.373, 0.09, 24.638], [0.4, 9.966, 18.886], [2.248, 9.599, 20.533], [5.939, 9.597, 20.714], [9.321, 0.613, 19.459], [9.325, 9.594, 20.848], [7.623, 0.41, 22.82], [0.322, 7.214, 16.558], [4.057, 8.655, 20.508], [9.372, 8.148, 24.576], [0.546, 8.496, 20.444], [1.959, 6.228, 17.187], [7.624, 4.193, 24.206], [5.939, 1.747, 21.013], [9.372, 5.342, 24.636], [5.93, 7.07, 21.022], [0.623, 4.192, 24.213], [2.42, 1.84, 20.748], [5.872, 2.903, 24.578], [4.971, 2.312, 18.885], [0.623, 0.409, 22.818], [0.625, 5.657, 22.82], [2.371, 2.902, 24.583], [9.375, 6.776, 23.107], [4.114, 8.187, 22.624], [9.387, 1.827, 21.047], [4.122, 5.661, 22.819], [4.251, 7.32, 19.026], [9.313, 6.995, 20.889], [0.588, 4.797, 19.046], [2.714, 2.195, 17.689], [4.184, 10.41, 19.324], [2.405, 4.374, 20.647], [5.999, 0.638, 19.343], [10.053, 10.139, 14.932], [6.442, 5.373, 12.051], [9.448, 5.813, 17.281], [8.466, 0.546, 15.15], [9.368, 4.337, 20.656], [6.88, 8.932, 16.478], [0.353, 1.982, 18.916], [6.977, 2.542, 14.361], [7.514, 7.198, 18.905], [0.979, 7.817, 12.406], [4.471, 1.978, 16.888], [5.365, 3.359, 16.163], [2.934, 9.41, 13.088], [9.319, 5.809, 19.18], [7.623, 9.934, 18.936], [7.692, 1.897, 19.074], [0.547, 3.424, 16.619]]}, "structure_after_r2SCAN": {"cell_angstrom": [10.5, 10.5, 30.0], "elements": "O O O O Si O O Si Si Si O O Si O O O O Si Si O O O O O Si Si O Si O O O O O Si Si Si O Si Si Si Si O O O O O O Si O O O O O O O O O O Si Si Si O O Si O O Si O O O Si O O O Hf O O Hf O O O Hf O O Hf O Hf Hf O O O O Hf Hf Hf O O O Hf Hf O O O O O O O Hf Hf Hf Hf O O Hf Hf O O O O Hf O O Hf Hf O Hf O Hf O O O Hf O O O O O O Hf O O O O O O O O O Ta Ta O O O O Ba O Ba O Ba Ta O O Ta O O Ba", "tags": "0100101111100111011011101001101010000000011100100110101000010000011011102121121212222122211211122112222222111111122211111211211212121212222212111111111111111111111111", "positions_angstrom": [[6.782, 2.084, 7.6], [9.571, 8.982, 10.634], [2.41, 1.189, 8.397], [6.141, 0.869, 5.36], [9.918, 5.364, 13.841], [6.708, 7.78, 6.628], [4.906, 7.497, 12.367], [10.321, 0.887, 11.572], [10.105, 5.046, 9.838], [7.914, 5.696, 11.434], [2.42, 2.919, 12.138], [4.824, 8.987, 5.481], [7.979, 6.825, 7.046], [5.022, 2.298, 12.048], [4.728, 6.082, 10.078], [0.716, 4.764, 12.985], [10.348, 5.186, 8.282], [2.413, 0.358, 9.798], [8.985, 7.722, 9.938], [9.706, 1.882, 8.002], [1.246, 0.711, 10.83], [8.619, 4.615, 10.416], [10.2, 6.593, 10.325], [5.014, 4.557, 7.797], [5.179, 0.862, 11.227], [10.426, 5.354, 6.666], [1.465, 5.712, 6.215], [0.926, 3.519, 11.988], [2.199, 9.292, 9.402], [2.702, 5.34, 8.492], [0.728, 4.082, 10.475], [10.083, 3.88, 6.11], [10.35, 2.357, 12.313], [9.359, 0.531, 8.837], [7.016, 2.098, 5.987], [4.957, 0.007, 6.088], [5.346, 5.989, 5.538], [6.513, 0.741, 8.457], [1.21, 9.049, 8.12], [5.143, 7.518, 6.148], [9.977, 2.309, 6.456], [7.67, 7.109, 10.716], [10.18, 10.349, 12.811], [9.35, 4.217, 14.76], [9.336, 6.486, 6.171], [7.905, 10.429, 8.475], [3.78, 0.572, 10.539], [2.366, 6.455, 7.365], [0.948, 1.643, 6.121], [5.603, 10.126, 12.186], [6.193, 1.097, 9.999], [7.331, 5.355, 7.236], [8.791, 5.853, 12.77], [8.602, 1.874, 5.647], [3.95, 3.594, 10.052], [1.222, 7.476, 7.911], [6.362, 3.542, 5.587], [3.753, 7.246, 7.011], [2.174, 0.802, 6.801], [5.036, 6.04, 11.69], [5.979, 4.816, 6.517], [10.334, 9.829, 8.396], [5.356, 10.391, 7.686], [4.13, 4.898, 9.113], [1.809, 9.721, 6.773], [0.088, 6.672, 14.475], [3.875, 3.418, 11.674], [3.577, 0.885, 5.981], [9.267, 1.066, 10.372], [4.033, 4.909, 12.326], [4.622, 9.03, 12.988], [8.545, 7.534, 8.366], [7.8, 6.204, 22.368], [7.763, 5.267, 18.618], [2.548, 7.324, 22.664], [2.47, 7.637, 20.419], [4.339, 5.304, 18.496], [9.55, 2.072, 22.665], [1.139, 1.145, 15.183], [7.798, 8.731, 22.175], [1.283, 9.032, 14.781], [4.298, 4.74, 23.764], [4.29, 3.483, 22.181], [6.049, 8.696, 24.127], [2.548, 2.075, 22.666], [6.024, 1.054, 16.884], [6.05, 7.322, 22.659], [4.298, 9.989, 23.762], [2.551, 5.89, 24.194], [9.627, 9.218, 16.056], [4.84, 9.135, 14.593], [0.795, 8.73, 22.178], [7.793, 8.967, 20.064], [2.327, 0.986, 18.491], [2.642, 6.434, 18.702], [6.052, 5.888, 24.188], [0.797, 3.481, 22.183], [4.004, 1.453, 14.913], [2.966, 10.241, 15.051], [6.05, 2.072, 22.664], [9.549, 3.445, 24.136], [2.546, 8.697, 24.134], [6.049, 0.636, 24.191], [2.55, 0.638, 24.192], [4.298, 0.958, 22.372], [7.798, 3.48, 22.18], [6.008, 4.891, 20.4], [6.018, 6.387, 19.005], [7.77, 3.792, 20.093], [0.864, 3.747, 20.061], [4.287, 3.772, 20.003], [2.845, 10.204, 16.961], [0.541, 7.779, 18.431], [0.798, 9.986, 23.763], [7.799, 9.985, 23.761], [9.55, 0.635, 24.192], [0.563, 10.432, 18.469], [2.424, 10.132, 20.142], [6.121, 10.14, 20.29], [9.5, 1.113, 19.027], [9.499, 10.114, 20.419], [7.8, 0.956, 22.374], [0.535, 7.644, 16.239], [4.241, 9.177, 20.079], [9.548, 8.694, 24.13], [0.74, 9.015, 20.029], [2.163, 6.583, 16.733], [7.8, 4.738, 23.76], [6.108, 2.294, 20.561], [9.548, 5.888, 24.19], [6.09, 7.614, 20.576], [0.8, 4.737, 23.767], [2.603, 2.369, 20.307], [6.048, 3.448, 24.132], [5.184, 2.835, 18.402], [0.8, 0.954, 22.373], [0.801, 6.202, 22.374], [2.548, 3.447, 24.137], [9.551, 7.321, 22.661], [4.29, 8.732, 22.178], [9.57, 2.354, 20.594], [4.298, 6.206, 22.373], [4.41, 7.839, 18.598], [9.483, 7.524, 20.425], [0.753, 5.252, 18.624], [2.933, 2.583, 17.264], [4.362, 10.937, 18.906], [2.585, 4.901, 20.201], [6.187, 1.148, 18.912], [10.228, 10.528, 14.786], [6.447, 5.239, 11.934], [9.603, 6.336, 16.911], [8.634, 0.934, 14.94], [9.541, 4.848, 20.246], [7.064, 9.281, 16.189], [0.562, 2.455, 18.489], [7.304, 2.941, 14.084], [7.648, 7.72, 18.468], [1.041, 8.068, 12.228], [4.669, 2.384, 16.443], [5.455, 3.766, 15.609], [3.099, 9.492, 12.832], [9.512, 6.277, 18.797], [7.803, 10.439, 18.515], [7.871, 2.403, 18.638], [0.992, 3.915, 16.251]]}, "run_times": ["melt and quench of 2 cells with the learned potential PET-MAD, 64 runs (166 atoms): 1,967 to 9,373 s each on 4 vCPUs (AMD EPYC, Intel Xeon).", "r²SCAN relaxation, 128 runs (166 atoms): 128 to 1,095 s each on 16 vCPUs (AMD EPYC, Intel Xeon).", "HSE06 single point, 4 runs (166 atoms): 546 to 1,048 s each on 16 vCPUs (AMD EPYC, Intel Xeon)."]}